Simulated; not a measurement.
{"formula": "Pa2NHTe2", "space_group": "Ibam", "property": "relaxed structure and formation energy", "method": {"name": "r²SCAN", "program": "dft", "known_error": "On compounds of Pa to Cm in our tests, with or without rVV10, it missed over 50 measured formation enthalpies by 0.07 to 0.08 eV per atom and 147 volumes by 2.2% on average. Its competing phases and elements may have used any of our builds. Put on one zero, their energies agreed within 0.13 meV per atom in nine of ten, but about one magnetic run in fifty ended in another state."}, "notes": ["A learned potential took the relaxation's first steps, and DFT finished it. No distortion of lower symmetry was looked for, except any that an order of spins or orbitals brings, so the crystal may be unstable against one.", "The values with spin–orbit coupling rest on a further run, with no atom moved and the spins started along c. All the others leave it out. With Pa to Cm we haven't tested the coupling's effect on the formation energy against measurement, and it can differ much between functionals and between programs.", "The hull is built from a list of measured and predicted phases of these elements, in the same method. Most of those were relaxed by a learned potential and then loosely by DFT, which in a few left the potential's cell as it was.", "In our tests the cohesive energies of Th to Cm missed by up to 1 eV per atom.", "The states at the Fermi level are averaged over about 0.1 eV.", "Our list of phases has no other structure of this formula, so none was compared.", "Few compounds of Pa have been made, so a missing competing phase is likelier than usual.", "A partly filled 5f shell has several states in r²SCAN, and a calculation can end in one that is up to 0.1 eV per atom above the lowest, with another gap and another ranking of the magnetic orders. In our tests, r²SCAN's volumes for metals with moments on uranium, plutonium or americium ran from 6% too small to 15% too large.", "Protactinium has no stable isotope, so this crystal is radioactive.", "DFT can miss strong correlation in the 5f bands of protactinium, so the real states at the Fermi level may be quite different.", "r²SCAN can give a metal moments that are too large, or that the real one lacks, and can choose the wrong order."], "caution": "Some of these results are doubtful; see the notes after them.", "values": {"formation_energy_eV_per_atom": -1.268, "energy_above_hull_meV_per_atom": 39, "cohesive_energy_eV_per_atom": 5.34, "band_gap_eV": 0.0, "states_at_fermi_level_per_eV_per_atom": 0.49, "unenhanced_sommerfeld_coefficient_mJ_per_K2_per_mol_of_atoms": 1.16, "density_g_per_cm3": 9.78, "volume_Å3_per_atom": 20.72, "magnetic_order": "ferromagnetic", "kind_of_order_is_decided_in_this_method": false, "net_moment_μB_per_formula_unit": 2.0, "formation_energy_with_spin_orbit_eV_per_atom": -1.275, "band_gap_with_spin_orbit_eV": 0.0, "states_at_fermi_level_with_spin_orbit_per_eV_per_atom": 0.75, "dimensions_of_bonding": 3, "is_polar": false, "nearest_neighbours_Å": {"Pa–N": 2.31, "Pa–H": 2.44, "Pa–Te": 3.21}, "neighbours": {"Pa": "2 N at 2.31 Å (N–Pa–N 78°), 2 H at 2.44 Å, 5 Te (1 at 3.21, 3 at 3.22 and 1 at 3.61 Å) and 1 Pa at 3.58 Å [1 more Te at 3.76 Å]", "N": "4 Pa at 2.31 Å", "H": "4 Pa at 2.44 Å", "Te": "5 Pa (1 at 3.21, 3 at 3.22 and 1 at 3.61 Å)"}, "lowest_mixture_of_other_formulas": [{"formula": "PaHTe", "space_group": "P-6m2", "share_of_atoms": 0.5, "formation_energy_eV_per_atom": -0.841, "structure_is_from": "Alexandria"}, {"formula": "PaNTe", "space_group": "P4/nmm", "share_of_atoms": 0.5, "formation_energy_eV_per_atom": -1.774, "structure_is_by_analogy": true}], "energy_above_that_mixture_meV_per_atom": 39}, "structure": {"cell": {"a": 5.81, "b": 14.732, "c": 5.809}, "sites": [["Pa", "8j", 0.2311, 0.0805, 0], ["N", "4a", 0, 0, 0.25], ["H", "4b", 0.5, 0, 0.25], ["Te", "8j", 0.2326, 0.3258, 0]], "relaxed_in": "r²SCAN", "before_relaxation": {"source": "a calculated one from the Alexandria database", "space_group": "Ibam", "cell": {"a": 5.718, "b": 14.814, "c": 5.744}, "sites": [["Pa", "8j", 0.2318, 0.0821, 0], ["N", "4a", 0, 0, 0.25], ["H", "4b", 0.5, 0, 0.25], ["Te", "8j", 0.2342, 0.3219, 0]]}}, "notes_on_the_results": {"notes": ["Through its 2 N, 2 H and 5 Te, Pa shares faces with 4 Pa, edges with 8 Pa, and corners with 4 Pa.", "The strongest bonds, judged by their lengths, form a three-dimensional network, which would be layers without the Pa–Te bonds of 3.61 Å or more.", "The formation energy is relative to tetragonal Pa, N₂ molecules, H₂ molecules and trigonal Te.", "The moments on protactinium are the spins alone, without the orbital moment, which opposes the spin and is usually as large or larger. The real moments on protactinium, and their order, may be quite different, and in many such metals they vanish.", "The magnetic order is undecided, since the lowest states are too close to rank with confidence.", "Spin–orbit coupling's change in the states at the Fermi level is so large that it may come from a sharp peak in the density of states, and is then unreliable."]}, "run_times": {"relaxation_and_ground_state": ["The learned potential PET-MAD, first guess at the structure, which DFT may not use (12 atoms): 12 s on 4 vCPUs (AMD EPYC).", "r²SCAN single point, 2 runs (12 atoms): 21 s (200 k-points, light settings) and 32 s (32 k-points, spin-polarised) on 4 vCPUs (Intel Xeon).", "r²SCAN single point, 22 runs (spin-polarised): from 19 s (12 atoms, 200 k-points, light settings) to 5.5 min (48 atoms, 108 k-points, light settings) on 16 vCPUs, summing to 21 min.", "r²SCAN relaxation, 2 runs (spin-polarised): 49 s (12 atoms, 147 k-points, 9 steps) and 3.4 min (24 atoms, 240 k-points, 5 steps) on 16 vCPUs (Intel Xeon).", "r²SCAN single point with band energies, 2 runs (12 atoms, 480 k-points, spin-polarised): 62 s (bands at 12 k-points) and 66 s (bands at 169 k-points) on 16 vCPUs (Intel Xeon).", "r²SCAN single point with density of states (12 atoms, 75 k-points, 600-point k-mesh for the density of states, spin-polarised): 15 s on 16 vCPUs (AMD EPYC).", "r²SCAN+SOC single point with density of states (12 atoms, 75 k-points, 600-point k-mesh for the density of states): 2.1 min on 16 vCPUs (Intel Xeon).", "Together these used 8.0 vCPU-hours."]}}